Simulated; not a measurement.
{"formula": "Ca2NiCu", "space_group": "P2_1/m", "property": "electric field gradients and quadrupole couplings", "method": {"name": "r²SCAN", "program": "our DFT code", "known_error": "In our tests on 74 crystals, 83 quadrupole couplings of various elements lay typically 10% from the measured ones, and within 25% four times in five, though small ones can be far off."}, "notes": ["The gradients are for atoms at rest. Vzz is the tensor's principal value of largest size. A coupling is the size of eQVzz/h, for the isotope's tabulated quadrupole moment Q (Stone, IAEA, INDC(NDS)-0833, 2021). A site's number counts its element's sites in the structure's order.", "The gradient at Ni is less sure than the known error says. In our repeats of gradients over 0.3 × 10²¹ V/m² that passed our other checks, our DFT code's and VASP's sizes differed by over a quarter at 17 of 48 sites of Ni and 12 of 44 of Ir, against 4% of all others."], "caution": "Some of these results are doubtful; see the notes after them.", "values": {"sites": {"Ca1": {"Vzz_1e21_V_per_m2": -1.29, "asymmetry": 0.14, "isotope": "43Ca", "quadrupole_coupling_size_MHz": 1.28, "highest_NQR_line_MHz": 0.273}, "Ca2": {"Vzz_1e21_V_per_m2": -1.11, "asymmetry": 0.64, "isotope": "43Ca", "quadrupole_coupling_size_MHz": 1.09, "highest_NQR_line_MHz": 0.224}, "Ni": {"Vzz_1e21_V_per_m2": 1.76, "asymmetry": 0.32, "isotope": "61Ni", "quadrupole_coupling_size_MHz": 6.88, "highest_NQR_line_MHz": 3.5}, "Cu": {"Vzz_1e21_V_per_m2": -2.81, "asymmetry": 0.87, "Vzz_axis": "along b", "isotope": "63Cu", "quadrupole_coupling_size_MHz": 14.9, "highest_NQR_line_MHz": 8.37}}}, "structure": {"cell": {"a": 5.72, "b": 4.079, "c": 8.173, "beta": 109.43}, "sites": [["Ca", "2e", 0.2049, 0.25, 0.4244], ["Ca", "2e", 0.7185, 0.25, 0.934], ["Ni", "2e", 0.1714, 0.25, 0.7763], ["Cu", "2e", 0.6606, 0.25, 0.2796]], "relaxed_in": "r²SCAN", "starting_structure": "a calculated one from the Alexandria database"}, "ground_state": {"method": "r²SCAN", "program": "our DFT code", "energy_above_hull_meV_per_atom": 27, "magnetic_order": "none"}, "notes_on_the_results": {"notes": ["By Löwdin's projections, Cu's d orbitals hold 9.77 electrons, and dxy + dx²−y² − (dxz + dyz)/2 − dz² is +0.02, with z along the axis of Vzz. These counts move charge from anions to cations, so they compare only between sites with like neighbours, and to about 0.03 electron. A positive imbalance makes Vzz more positive, but uneven p orbitals, which aren't counted, often outweigh it.", "At Ca1, Ca2 and Ni, a coarser mesh of k-points may change the gradient by up to a quarter, or by 0.04 × 10²¹ V/m² where it is small.", "Where the asymmetry is near 1, Vzz's sign and axis say little."]}, "run_times": {"this_property": ["Our DFT code, r²SCAN single point with electric field gradients, 2 runs (8 atoms): 23 s (1,056 k-points) and 43 s (2,240 k-points) on 16 vCPUs (AMD EPYC).", "Our DFT code, r²SCAN single point (8 atoms, 528 k-points): 17 s on 16 vCPUs (AMD EPYC).", "Together these used 22 vCPU-minutes."]}}